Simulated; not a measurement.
{"formula": "Sr2CaAl2Sb4", "space_group": "C2/m", "property": "relaxed structure and formation energy", "method": {"name": "r²SCAN+rVV10", "program": "dft"}, "notes": ["A learned potential took the relaxation's first steps, and DFT finished it. No distortion of lower symmetry was looked for, except any that an order of spins or orbitals brings, so the crystal may be unstable against one.", "The values with spin–orbit coupling rest on a further run, with no atom moved. All the others leave it out.", "The hull is built from a list of measured and predicted phases of these elements, in the same method. Most of those were relaxed by a learned potential and then loosely by DFT, which in a few left the potential's cell as it was.", "A label such as Sb1 counts that element's sites, in the structure's order.", "The formation energy is relative to fcc Sr (ferromagnetic in r²SCAN+rVV10, unlike the real metal; the moments lower that metal by about 8 meV per Sr atom), fcc Ca, fcc Al and rhombohedral Sb.", "Our list of phases has no other structure of this formula, so none was compared."], "caution": "Some of these results are doubtful; see the notes after them.", "values": {"formation_energy_eV_per_atom": -0.841, "energy_above_hull_meV_per_atom": 36, "cohesive_energy_eV_per_atom": 3.59, "band_gap_eV": 0.0, "states_at_fermi_level_per_eV_per_atom": 0.02, "unenhanced_sommerfeld_coefficient_mJ_per_K2_per_mol_of_atoms": 0.06, "density_g_per_cm3": 4.63, "volume_Å3_per_atom": 30.17, "magnetic_order": "none", "formation_energy_with_spin_orbit_eV_per_atom": -0.841, "band_gap_with_spin_orbit_eV": 0.0, "states_at_fermi_level_with_spin_orbit_per_eV_per_atom": 0.03, "dimensions_of_bonding": 3, "is_polar": false, "nearest_neighbours_Å": {"Al–Sb": 2.61, "Ca–Sb": 3.14, "Sr–Sb": 3.39}, "neighbours": {"Sr": "7 Sb at 3.39 to 3.53 Å", "Ca": "6 Sb (4 at 3.14 and 2 at 3.34 Å) and 4 Al at 3.59 Å", "Al": "4 Sb (1 at 2.61, 2 at 2.75 and 1 at 2.80 Å), 2 Al at 3.35 Å and 2 Ca at 3.59 Å", "Sb1": "3 Al (2 at 2.75 and 1 at 2.80 Å), 1 Ca at 3.34 Å and 3 Sr (1 at 3.52 and 2 at 3.53 Å)", "Sb2": "1 Al at 2.61 Å, 2 Ca at 3.14 Å and 4 Sr (2 at 3.39 and 2 at 3.45 Å)"}, "shortest_distances_of_other_pairs_Å": {"Sb–Sb": 3.58, "Sr–Sr": 3.88, "Sr–Al": 3.97}, "lowest_mixture_of_other_formulas": [{"formula": "Sr3Al2Sb4", "space_group": "C2/c", "share_of_atoms": 0.667, "formation_energy_eV_per_atom": -0.893, "structure_is_by_analogy": true}, {"formula": "Ca3AlSb3", "space_group": "Pnma", "share_of_atoms": 0.259, "formation_energy_eV_per_atom": -1.02, "structure_is_from": "the Materials Project"}, {"formula": "AlSb", "space_group": "F-43m", "share_of_atoms": 0.074, "formation_energy_eV_per_atom": -0.238, "structure_is_from": "the Materials Project"}], "energy_above_that_mixture_meV_per_atom": 36}, "structure": {"cell": {"a": 16.458, "b": 4.36, "c": 8.012, "beta": 109.15}, "sites": [["Sr", "4i", 0.1232, 0, 0.5466], ["Ca", "2a", 0, 0, 0], ["Al", "4i", 0.3296, 0, 0.017], ["Sb", "4i", 0.2128, 0, 0.2039], ["Sb", "4i", 0.4792, 0, 0.266]], "relaxed_in": "r²SCAN+rVV10", "before_relaxation": {"source": "a calculated one from the Alexandria database", "space_group": "C2/m", "cell": {"a": 16.478, "b": 4.51, "c": 7.912, "beta": 109.21}, "sites": [["Sr", "4i", 0.1263, 0, 0.5559], ["Ca", "2a", 0, 0, 0], ["Al", "4i", 0.33, 0, 0.0139], ["Sb", "4i", 0.212, 0, 0.2029], ["Sb", "4i", 0.4838, 0, 0.2707]]}}, "notes_on_the_results": {"notes": ["The states at the Fermi level are averaged over about 0.1 eV. Its bands overlap so little that this average may be what gives it most of them, so they and the Sommerfeld coefficient are only rough.", "No moments survive from a start with parallel spins.", "Any gap is under 0.05 eV, as the valence and conduction bands touch or nearly do. They are at most 0.01 eV apart.", "With spin–orbit coupling any gap is at most 0.01 eV.", "Its bands, in r²SCAN+rVV10, touch or overlap only slightly, and that functional can close a real gap."], "on_the_method": {"known_error": "On compounds with a large volume per atom in our tests, it missed measured formation enthalpies by 0.06 eV per atom and volumes by 1.7% on average. Its competing phases and elements may have used any of our builds. Put on one zero, their energies agreed within 0.13 meV per atom in nine of ten, but about one magnetic run in fifty ended in another state."}}, "run_times": {"relaxation_and_ground_state": ["The learned potential PET-MAD, first guess at the structure, which DFT may not use (9 atoms): 11 s on 4 vCPUs (AMD EPYC).", "r²SCAN+rVV10 single point, 2 runs (9 atoms): 10 s (135 k-points, light settings) and 14 s (36 k-points, spin-polarised) on 4 vCPUs (AMD EPYC).", "r²SCAN+rVV10 single point, 2 runs (9 atoms): 8 s (135 k-points, spin-polarised, light settings) and 10 s (384 k-points) on 16 vCPUs (AMD EPYC).", "r²SCAN+rVV10 relaxation, 2 runs (9 atoms): 10 s (80 k-points, 6 steps) and 12 s (160 k-points, 3 steps) on 16 vCPUs (AMD EPYC).", "r²SCAN+rVV10 single point with band energies, 2 runs (9 atoms, 160 k-points): 7 s (bands at 13 k-points) and 13 s (bands at 240 k-points) on 16 vCPUs (AMD EPYC).", "r²SCAN+rVV10 single point with density of states (9 atoms, 80 k-points, 640-point k-mesh for the density of states): 19 s on 16 vCPUs (AMD EPYC).", "r²SCAN+rVV10+SOC single point with density of states (9 atoms, 80 k-points, 640-point k-mesh for the density of states): 1.8 min on 16 vCPUs (AMD EPYC).", "r²SCAN+rVV10+SOC single point with band energies (9 atoms, 80 k-points, bands at 11 k-points): 13 s on 16 vCPUs (AMD EPYC).", "Together these used 56 vCPU-minutes."]}}